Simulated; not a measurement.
{"formula": "CaAu4Si2", "space_group": "Cmmm", "property": "optical response and colour of a metal", "method": {"name": "r²SCAN", "program": "dft", "known_error": "In our tests on 21 metals, its reflectance near 633 nm missed the measured one by 4 percentage points in the median, but by 19 to 28 in copper, TiN and AuAl₂, and in an earlier test by 38 in VN."}, "notes": ["The spectrum is that of independent particles, without local fields or spin–orbit coupling. The free electrons' damping isn't calculated, but taken as 0.1 eV. The transitions between bands are smeared by 0.1 eV, and their lifetimes, which would smooth peaks and dips, are left out.", "A reflectance is a flat surface's at normal incidence, and the colour is that of its mirror reflection in daylight. They and ε are means over polarisations. The film is free-standing and has that mean ε, and the sunlight is AM1.5G. The sphere is far smaller than the wavelength, and a value for a range is a mean over photon energy. The dip is the lowest clear local minimum from 390 to 750 nm, and its place is only rough.", "r²SCAN puts the filled d bands of Au too high, so any transitions from them begin too low, in a true metal by some tenths of an eV.", "The lowest plasmon is taken as the first energy at which ε₁ rises through zero with an ε₂ under 2, or under 5 if that zero is sharp. The strongest peak of energy loss can lie far higher. Over 8 eV ε₁ often grazes zero, so the plasmon can be many eV wide, and another zero could have counted. Its energy hasn't been tested against measurement."], "values": {"unscreened_plasma_energy_of_free_electrons_eV": 6.16, "least_unscreened_plasma_energy_over_polarisations_eV": 5.78, "polarisation_of_plasmon_and_onset": "along a", "lowest_plasmon_eV": 13.18, "interband_onset_eV": null, "reflectance_percent": {"450 nm": 51, "550 nm": 47, "633 nm": 56, "650 nm": 55}, "permittivity_at_633_nm": {"ε1": -4.7, "ε2": 15}, "dip_in_reflectance": {"wavelength_nm": 520, "reflectance_percent": 46}, "interband_ε2": {"0.5 eV": 37, "0.75 eV": 20, "1 eV": 19, "1.25 eV": 16, "1.5 eV": 12, "2 eV": 13, "3 eV": 11, "5 eV": 6.1}, "plasmonic_quality_−ε1/ε2_at_633_nm": 0.32, "colour_CIELAB": {"L*": 75, "a*": 7, "b*": -1, "C*": 7}, "sunlight_absorbed_by_an_opaque_piece_percent": 37, "daylight_through_a_10_nm_film_percent": 34, "width_of_hyperbolic_range_eV": 0.0, "absorption_of_a_small_sphere_in_water_um2_per_um3": {"400 to 700 nm": 20, "700 to 1350 nm": 7.2}, "mean_interband_ε2_from_800_to_2500_nm": 19}, "structure": {"cell": {"a": 4.378, "b": 13.425, "c": 4.427}, "sites": [["Ca", "2a", 0, 0, 0], ["Au", "4i", 0, 0.3294, 0], ["Au", "4j", 0, 0.174, 0.5], ["Si", "4j", 0, 0.4118, 0.5]], "relaxed_in": "r²SCAN", "starting_structure": "a calculated one, made by putting other elements into a structure from the Materials Project or the Crystallography Open Database and relaxing it with the learned potential PET-OMat"}, "ground_state": {"method": "r²SCAN", "program": "dft", "energy_above_hull_meV_per_atom": 0, "magnetic_order": "none"}, "notes_on_the_results": {"notes": ["The free electrons' plasma energy is 6.16 eV (6.5 along a, 5.8 along b and 6.2 along c). The plasmon is given for light polarised along a, where the crystal conducts best. That polarisation's ε₁ first rises through zero at 1.68 eV, but with an ε₂ of 11 that is too damped to count as a plasmon. The lowest zero that is sharp, or has little loss, is the plasmon at 13.18 eV.", "For light polarised along a, the ε₂ of the transitions between bands is already over 1 at 0.3 eV, the lowest energy that is looked at, so no onset is given. A clear window, in which it stays under 1 just above the plasmon, is looked for only where the plasmon lies under 5 eV.", "At 633 nm, by axis, ε is −4.9 + 17i along a, −7.0 + 15i along b and −2.0 + 12i along c. Depending on the polarisation, it reflects 57% along a, 60% along b and 49% along c, a contrast of 11 points.", "The absorption of a small sphere of it in water has no strong, clear peak between 0.5 and 5 eV, but rises to 81 μm² per μm³ by 5 eV. The sphere's plasmon needs ε₁ near −3.5 and a small ε₂.", "From 6.04 eV to 7.14 eV, ε₁ is negative for one polarisation and positive for another, and that is the widest of several such stretches. But to count as hyperbolic it has to be larger in size than ε₂ in both, and no such range is 0.05 eV wide. Within that stretch it comes nearest at 6.40 eV, where ε is −0.70 + 3.7i along a, 0.44 + 4.3i along b and −0.93 + 3.9i along c."]}, "run_times": {"this_property": ["r²SCAN single point with independent-particle optics (7 atoms, 480 k-points, 44 empty bands): 25 min on 4 vCPUs (AMD EPYC)."]}}